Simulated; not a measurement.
{"film": "amorphous In–Ga oxide (In:Ga = 1:1)", "defect": "one H in an oxygen vacancy", "method": "Plane-wave PAW DFT in VASP 6.6.1, with the potentials In_d, Ga_d_GW, Zn, O and H, at 450 eV, in a periodic amorphous cell of about 72 metal atoms, made self-consistent at the one k-point (¼, ¼, ¼). Each run begins with a rough one in PBEsol, which in a charged cell gives a BRMIX warning, as it starts from neutral atoms. Every run is a single point at a structure that r²SCAN relaxed in our DFT code, in a cell that a learned potential had quenched. A defect's structure is a minimum from a search about one site. It needn't be the lowest there, nor its charge the stable one. The cell has one defect for about 100 O, and a uniform background cancels any charge. Its O are matched to the perfect film's by the least movement, which also names any vacant site, and a distance from the defect is from the nearest of that site and its H. r²SCAN and LAK are meta-GGAs, and HSE06 is a screened hybrid. A quadrupole coupling, as NMR sees it, is C_Q = eQV_zz/h, where V_zz is the largest principal value in size of the electric field gradient at the nucleus, with the atoms at rest and no spin. η is that tensor's asymmetry, from 0 to 1, and near 1 the sign of C_Q means little. Q is 2.85783 for ²H, −25.58 for ¹⁷O, 772 for ¹¹⁵In, 107 for ⁷¹Ga and 122 for ⁶⁷Zn, in mb (Pyykkö, Mol. Phys. 116, 1328, 2018), the last good to 8%. The cores are frozen, so their polarisation is left out. The atoms described are any H, any hydroxyl's O, the nearest metal to any H on metal and, where electrons are trapped, the nearby metal or pair of metals whose spheres gain most s electrons in r²SCAN. Beside an H, those must also match the metals that hold the electrons in our DFT code. If that leaves no O or no metal, the most changed one is added, which is that within 4 Å whose 1s level the defect moves most, up or down. In, Ga and Zn count as bonded to O within 2.65, 2.35 and 2.5 Å, and to H within 2.45, 2.2 and 2.25, and H to O within 1.3.", "film's_making": "The film is modelled by 8 cubic, periodic and stoichiometric cells of 180 atoms, with no surface and no hydrogen of their own. A learned potential cooled each from a melt, at 10 K/ps from 1,900 to 700 K, at no pressure. r²SCAN relaxed the cells to zero pressure, though a cube keeps a shear stress of about 1 GPa, and aged them: it put a vacancy (neutral, and +2) or a proton at each O, or a hydride beside each metal atom, relaxed, undid that and relaxed again, and kept any form that was over 0.04 eV lower with no O–O or metal–metal bond. A wider search can still find lower ones. A sputtered or ALD film isn't made so, and its structure may differ.", "known_errors": "Against PySCF's r²SCAN with all electrons in 11 small molecules, the gradients at In, Ga and Zn were on average 10 to 12% too small with the usual potentials, and 2 to 4% with semicore ones, which free the next s and p shells. With either they were about 4% too small at O, and 3% too large at H. In four cells of amorphous InGaZnO₄, semicore potentials raised In's by 10%, Ga's by 9% and Zn's by 4%. No value here is corrected for that. In five defects' cells with the usual potentials, a cutoff of 600 eV or four k-points moved an element's in r²SCAN by under 1% on average. No larger cell was tried, and no second code has repeated a film.", "lab_check": "Against seven measured couplings of Zn, Ga and O in crystalline oxides and hydroxides, r²SCAN's median miss was 20%, which misses our bar of 15%, LAK's 20% and HSE06's 18%. r²SCAN's were 20 to 26% too small at three Ga, 43% at the one Zn, and up to 17% too large at three O. With semicore potentials, which we tried afterwards, its median miss was 18%. We found none at In or H, or in a film.", "series": "Quadrupole couplings: single H atoms in oxygen vacancies in amorphous In–Ga oxide (In:Ga = 1:1)", "cell": {"name": "cell 7, site 74, from a later search", "atoms_with_no_defect": "In36 Ga36 O108", "side_Å": 13.26, "film's_density_g/cm³": 6.02}, "charge": "−1", "hydrogen_is": "H on metal", "metals_about_the_vacant_site_in_the_perfect_film": "In3Ga", "atoms_within_4_Å_of_the_defect_or_described_below,_by_their_numbers_in_this_cell,_xyz_in_Å": "the vacant site: -1.40 0.73 0.16; H 179: 0.00 0.00 0.00; In 6: -2.72 -0.04 0.54; Ga 64: -1.80 2.35 -0.25; In 25: -0.06 0.20 -1.81; In 21: -0.35 0.62 2.34; O 74: -1.49 -1.02 1.92; O 136: 2.11 0.26 -1.29; O 122: -0.28 2.32 -1.46; In 31: 2.21 -1.23 0.23; O 96: 1.36 -0.76 2.02; O 174: -1.31 -1.53 -1.60; O 176: 0.89 2.10 1.35; Ga 39: 2.07 1.76 -0.09; O 110: -2.16 1.71 2.87; O 123: 0.94 -2.83 -0.27; O 116: -3.37 2.75 -1.25; O 163: -1.19 3.91 0.71; O 144: -4.00 -1.11 -0.60; Ga 36: -0.81 -3.12 -0.83; O 161: 3.38 0.87 0.93; O 171: -4.61 -0.09 1.71; O 120: -1.81 0.34 -3.50; O 84: 0.77 -0.42 -3.61; Ga 44: 0.33 3.82 1.89", "about_this_form": ["A wider search in r²SCAN has since found a lower form at this site and charge.", "Its H is bonded as at charge +1, and metals nearby trap the two further electrons. Except in Ga-rich films with no In, such forms nearly always lie over their site's form at +1 in HSE06, even with the Fermi level at the conduction edge."], "nuclei": [{"nucleus": "²H of atom 179", "is": "an H on metal", "neighbours_(and_how_many_O_each_metal_has)": "In at 1.82 Å (5 O), In at 2.44 Å (5 O); nearest O at 2.49 and 2.55 Å", "C_Q_MHz": {"r²SCAN": 0.045, "LAK": 0.047, "HSE06": 0.046}, "η": {"r²SCAN": 0.18, "LAK": 0.18, "HSE06": 0.18}}, {"nucleus": "¹⁷O of atom 96", "is": "the most changed O within 4 Å", "neighbours_(and_how_many_O_each_metal_has)": "In at 2.04 Å (5 O), In at 2.05 Å (5 O), In at 2.22 Å (5 O)", "from_the_defect_Å": 2.55, "in_the_perfect_film": "In at 2.01 Å (5 O), In at 2.04 Å (5 O), In at 2.22 Å (6 O)", "moved_from_there_Å": 0.31, "in_the_perfect_film_in_r²SCAN": {"C_Q_MHz": 4.16, "η": 0.58}, "C_Q_MHz": {"r²SCAN": 3.34, "LAK": -3.06, "HSE06": 3.53}, "η": {"r²SCAN": 0.96, "LAK": 0.97, "HSE06": 0.96}}, {"nucleus": "¹¹⁵In of atom 25", "is": "the nearest metal to an H on metal", "neighbours": "O at 2.08, 2.15, 2.16, 2.22 and 2.44 Å; H at 1.82 Å; nearest metal Ga at 3.03 Å", "from_the_defect_Å": 1.82, "in_the_perfect_film": "O at 2.10, 2.12, 2.12, 2.14, 2.30 and 2.34 Å; nearest metal Ga at 2.95 Å", "moved_from_there_Å": 0.25, "in_the_perfect_film_in_r²SCAN": {"C_Q_MHz": -151, "η": 0.96}, "C_Q_MHz": {"r²SCAN": -297, "LAK": -294, "HSE06": -312}, "η": {"r²SCAN": 0.59, "LAK": 0.59, "HSE06": 0.58}}, {"nucleus": "¹¹⁵In of atom 6", "is": "a metal with a share of the trapped electrons", "neighbours": "O at 2.02, 2.09 and 2.23 Å; nearest metal Ga at 2.69 Å", "from_the_defect_Å": 1.57, "in_the_perfect_film": "O at 2.01, 2.01, 2.23, 2.29, 2.37 and 2.56 Å; nearest metal Ga at 3.07 Å", "moved_from_there_Å": 1.03, "s_electrons_gained_in_r²SCAN": 0.12, "in_the_perfect_film_in_r²SCAN": {"C_Q_MHz": -500, "η": 0.11}, "C_Q_MHz": {"r²SCAN": 373, "LAK": 378, "HSE06": 392}, "η": {"r²SCAN": 0.77, "LAK": 0.78, "HSE06": 0.79}}, {"nucleus": "⁷¹Ga of atom 64", "is": "a metal with a share of the trapped electrons", "neighbours": "O at 1.91, 1.92 and 1.94 Å; nearest metal In at 2.69 Å", "from_the_defect_Å": 1.72, "in_the_perfect_film": "O at 1.85, 1.86, 1.88 and 1.90 Å; nearest metal In at 3.00 Å", "moved_from_there_Å": 0.22, "s_electrons_gained_in_r²SCAN": 0.09, "in_the_perfect_film_in_r²SCAN": {"C_Q_MHz": 15.4, "η": 0.32}, "C_Q_MHz": {"r²SCAN": -15.5, "LAK": -16.9, "HSE06": -15.7}, "η": {"r²SCAN": 0.77, "LAK": 0.74, "HSE06": 0.77}}], "other_atoms_within_4_Å": {"columns": "the atom (and its neighbours), its distance from the defect in Å, C_Q in MHz in the perfect film in r²SCAN, the same here in r²SCAN, LAK and HSE06, and η here in r²SCAN", "rows": ["In 21 (5 O and 1 H, was 6 O) 2.42 115 212 209 224 0.95", "O 74 (In2Ga) 2.48 4.89 5.61 5.19 5.84 0.61", "O 136 (In3Ga) 2.49 -2.26 3.31 -3.19 3.43 0.97", "O 122 (InGa2) 2.53 4.01 4.65 4.42 4.83 0.66", "In 31 (5 O) 2.55 -278 -189 -188 -201 0.46", "O 174 (InGa2) 2.57 4.69 4.08 3.81 4.26 0.47", "O 176 (InGa2) 2.65 -4.47 5.02 4.72 5.21 0.71", "Ga 39 (4 O) 2.71 12.6 16.4 16.7 17.0 0.58", "O 110 (In2Ga) 2.98 5.03 5.25 4.87 5.55 0.60", "O 123 (InGa2) 2.99 5.95 6.28 5.83 6.52 0.45", "O 116 (InGa2) 3.16 6.36 5.88 5.53 6.12 0.20", "O 163 (Ga3) 3.24 7.17 7.07 6.72 7.24 0.11", "O 144 (In2Ga) 3.28 2.03 4.20 3.81 4.45 0.72", "Ga 36 (4 O) 3.33 18.7 19.4 19.4 20.0 0.62", "O 161 (In2Ga2) 3.62 3.01 3.64 3.42 3.77 0.14", "O 171 (In3Ga) 3.66 -1.79 2.42 2.22 2.57 0.69", "O 120 (In2Ga2) 3.71 2.97 3.31 3.22 3.34 0.07", "O 84 (In2Ga) 3.72 4.25 4.54 4.18 4.78 0.28", "Ga 44 (4 O) 3.95 16.8 16.3 16.3 17.0 0.76"]}, "run_times": ["r²SCAN ground state, with core levels and field gradients, in VASP, 2 runs (180 atoms): 546 to 663 s each on 16 vCPUs (AMD EPYC, Intel Xeon).", "LAK ground state, with core levels and field gradients, in VASP (180 atoms): 1,016 s on 16 vCPUs (AMD EPYC).", "HSE06 ground state, with core levels and field gradients, in VASP (180 atoms): 3,323 s on 16 vCPUs (AMD EPYC)."]}